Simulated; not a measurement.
{"formula": "Ca2Cu4GeSi", "space_group": "P-3m1", "property": "relaxed structure and formation energy", "method": {"name": "r²SCAN", "program": "dft", "known_error": "On alloys and other crystals with few anions or none in our tests, it missed measured formation enthalpies by 0.05 eV per atom and volumes by 1.5% on average. Its competing phases and elements may have used any of our builds. Put on one zero, their energies agreed within 0.13 meV per atom in nine of ten, but about one magnetic run in fifty ended in another state."}, "notes": ["A learned potential took the relaxation's first steps, and DFT finished it. No distortion of lower symmetry was looked for, except any that an order of spins or orbitals brings, so the crystal may be unstable against one.", "The hull is built from a list of measured and predicted phases of these elements, in the same method. Most of those were relaxed by a learned potential and then loosely by DFT, which in a few left the potential's cell as it was.", "In our tests the cohesive energies of 22 transition metals missed by 0.4 eV per atom on average, and a compound carries its elements' errors in proportion.", "The states at the Fermi level are averaged over about 0.1 eV.", "A label such as Cu1 counts that element's sites, in the structure's order.", "The formation energy is relative to fcc Ca, fcc Cu, diamond Ge and diamond Si.", "Our list of phases has no other structure of this formula, so none was compared."], "values": {"formation_energy_eV_per_atom": -0.321, "energy_above_hull_meV_per_atom": 54, "cohesive_energy_eV_per_atom": 3.86, "band_gap_eV": 0.0, "states_at_fermi_level_per_eV_per_atom": 0.3, "unenhanced_sommerfeld_coefficient_mJ_per_K2_per_mol_of_atoms": 0.71, "density_g_per_cm3": 5.0, "volume_Å3_per_atom": 18.08, "magnetic_order": "none", "dimensions_of_bonding": 3, "is_polar": false, "nearest_neighbours_Å": {"Cu–Si": 2.41, "Cu–Ge": 2.42, "Ca–Cu": 2.89}, "neighbours": {"Ca": "8 Cu at 2.89 to 3.13 Å, 3 Si at 3.42 Å and 3 Ge at 3.43 Å", "Cu1": "3 Si at 2.41 Å, 3 Cu at 2.52 Å and 4 Ca (1 at 2.89 and 3 at 3.13 Å)", "Cu2": "3 Ge at 2.42 Å, 3 Cu at 2.55 Å and 4 Ca (1 at 2.95 and 3 at 3.11 Å)", "Ge": "6 Cu at 2.42 Å and 6 Ca at 3.43 Å [distorted icosahedron]", "Si": "6 Cu at 2.41 Å and 6 Ca at 3.42 Å [distorted icosahedron]"}, "lowest_mixture_of_other_formulas": [{"formula": "CaCu4Si", "space_group": "Cmmm", "share_of_atoms": 0.671, "formation_energy_eV_per_atom": -0.246, "structure_is_from": "our own calculations"}, {"formula": "Ca3CuGe3", "space_group": "C2/m", "share_of_atoms": 0.276, "formation_energy_eV_per_atom": -0.66, "structure_is_from": "Alexandria"}, {"formula": "CaCu2Si2", "space_group": "I4/mmm", "share_of_atoms": 0.033, "formation_energy_eV_per_atom": -0.432, "structure_is_from": "the Materials Project"}, {"formula": "Ca2Ge", "space_group": "Pnma", "share_of_atoms": 0.02, "formation_energy_eV_per_atom": -0.723, "structure_is_from": "the Materials Project"}], "energy_above_that_mixture_meV_per_atom": 54}, "structure": {"cell": {"a": 4.11, "c": 9.887}, "sites": [["Ca", "2d", "1/3", "2/3", 0.2507], ["Cu", "2d", "1/3", "2/3", 0.5435], ["Cu", "2d", "1/3", "2/3", 0.9521], ["Ge", "1a", 0, 0, 0], ["Si", "1b", 0, 0, 0.5]], "relaxed_in": "r²SCAN", "before_relaxation": {"source": "a calculated one from the Open Quantum Materials Database", "space_group": "P-3m1", "cell": {"a": 4.149, "c": 9.84}, "sites": [["Ca", "2d", "1/3", "2/3", 0.251], ["Cu", "2d", "1/3", "2/3", 0.5473], ["Cu", "2d", "1/3", "2/3", 0.9483], ["Ge", "1a", 0, 0, 0], ["Si", "1b", 0, 0, 0.5]]}}, "notes_on_the_results": {"notes": ["No lower state came from starting with parallel spins."]}, "run_times": {"relaxation_and_ground_state": ["The learned potential PET-MAD, first guess at the structure, which DFT may not use (8 atoms): 13 s on 4 vCPUs (AMD EPYC).", "r²SCAN single point, 5 runs (8 atoms): from 8 s (243 k-points, light settings) to 15 s (243 k-points, spin-polarised, light settings) on 4 vCPUs (AMD EPYC), summing to 59 s.", "r²SCAN relaxation (8 atoms, 243 k-points, 6 steps): 22 s on 4 vCPUs (AMD EPYC).", "r²SCAN relaxation (8 atoms, 576 k-points, 5 steps): 10 s on 16 vCPUs (AMD EPYC).", "r²SCAN single point with band energies (8 atoms, 400 k-points, bands at 192 k-points): 11 s on 16 vCPUs (AMD EPYC).", "Together these used 12 vCPU-minutes."]}}